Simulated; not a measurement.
{"formula": "Sc2Hf3ZrN6", "space_group": "C2/m", "property": "plasma frequency and Fermi velocity", "method": {"name": "r²SCAN", "program": "The DFT code and BoltzTraP2 26.3.1", "known_error": "In our tests on 28 metals, its plasma frequencies missed the measured ones by 13% in the median and were mostly too high, most of all in the magnets Fe and FeSn, at 1.7 and 2.6 times the measured."}, "notes": ["BoltzTraP2 interpolated the bands from 3312 irreducible k-points. The sums over the Fermi surface are at 300 K, without spin–orbit coupling. The plasma frequency is Drude's, unscreened. All electrons are taken to have one mean free path λ, which isn't calculated. Correlations that make electrons heavier are left out."], "values": {"plasma_frequency_eV": 6.46, "rms_fermi_velocity_1e5_m_per_s": 8.52, "resistivity_times_mean_free_path_1e-16_ohm_m2": 10.6, "lowest_plasma_frequency_eV": 5.91, "highest_plasma_frequency_eV": 7.06, "resistivity_times_mean_free_path_along_best_axis_1e-16_ohm_m2": 9.19, "resistivity_times_mean_free_path_along_worst_axis_1e-16_ohm_m2": 12.4}, "structure": {"cell": {"a": 5.541, "b": 9.604, "c": 5.54, "beta": 109.48}, "sites": [["Sc", "4g", 0, 0.1672, 0], ["Hf", "2c", 0, 0, 0.5], ["Hf", "4h", 0, 0.3316, 0.5], ["Zr", "2b", 0, 0.5, 0], ["N", "4i", 0.2494, 0, 0.2568], ["N", "8j", 0.247, 0.1683, 0.7456]], "relaxed_in": "r²SCAN", "starting_structure": "a calculated one from the Alexandria database"}, "ground_state": {"method": "r²SCAN", "program": "dft", "energy_above_hull_meV_per_atom": 13, "magnetic_order": "none"}, "notes_on_the_results": {"notes": ["The plasma frequency is 7.06 eV at 12° from [101], 6.35 along b and 5.91 at 12° from [10−1], with a root mean square of 6.46. On their own k-mesh, these sums have 0.25 states per eV and atom at the Fermi level.", "The resistivity times λ is 9.19 × 10⁻¹⁶ Ω m² at 13° from [101], 10.8 along b and 12.4 at 13° from [10−1], with a harmonic mean of 10.6."]}, "run_times": {"this_property": ["r²SCAN single point with band energies, 8 runs (12 atoms, 288 k-points): from 13 s (bands at 165 k-points) to 34 s (bands at 1,656 k-points) on 16 vCPUs (AMD EPYC), summing to 3.1 min.", "BoltzTraP2, band interpolation and Boltzmann transport, 3 runs (12 atoms, 6 bands): from 11 s (165 irreducible k-points) to 15 s (1,233 irreducible k-points) on 4 vCPUs (AMD EPYC), summing to 39 s.", "BoltzTraP2, band interpolation and Boltzmann transport (12 atoms, 6 bands, 3,312 irreducible k-points): 31 s on 32 vCPUs (Intel Xeon).", "Together these used 70 vCPU-minutes."]}}